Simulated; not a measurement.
{"formula": "PaOCl2", "space_group": "Pbam", "property": "band gap and magnetic moments under pressure", "method": {"name": "r²SCAN, from cells of slightly less and more volume with the shape and atoms relaxed, at 0 K", "program": "dft", "known_error": "In our tests of r²SCAN on nine mostly stiff crystals without moments, the gap's dE/d ln V was on average 1.0 eV from the measured one and its dE/dP 7 meV per GPa, though a soft crystal's error per GPa can be many times that, and those tests say nothing of a magnet's slopes."}, "notes": ["The slopes leave out spin–orbit coupling, which can change them.", "The remaining notes are on the crystal's structure and ground state.", "Few compounds of Pa have been made, so a missing competing phase is likelier than usual.", "A partly filled 5f shell has several states in r²SCAN, and a calculation can end in one that is up to 0.1 eV per atom above the lowest, with another gap and another ranking of the magnetic orders.", "r²SCAN puts the filled 5f levels of protactinium too high and the empty ones too low, so the real gap may be much wider than r²SCAN's, as it was by 1.5 to 2 eV in our tests of three dioxides.", "With spin–orbit coupling a gap in r²SCAN is usually too narrow, so it needn't be nearer the real one than the gap without.", "r²SCAN can choose the wrong magnetic order, or give one to a crystal that really has none."], "caution": "Some of these results are doubtful; see the notes after them.", "values": {"gap_slope_with_pressure_meV_per_GPa": null, "gap_slope_with_log_volume_eV": null, "least_direct_gap_slope_with_log_volume_eV": null, "log_moment_slope_with_log_volume": null, "hydrostatic_bulk_modulus_GPa": null}, "structure": {"cell": {"a": 15.507, "b": 18.087, "c": 4.01}, "sites": [["Pa", "4g", 0.1672, 0.2521, 0], ["Pa", "4g", 0.2166, 0.0285, 0], ["Pa", "4h", 0.1564, 0.6658, 0.5], ["O", "4g", 0.2379, 0.6509, 0], ["O", "4h", 0.2216, 0.2397, 0.5], ["O", "4h", 0.2281, 0.5581, 0.5], ["Cl", "4g", 0.0649, 0.5852, 0], ["Cl", "4g", 0.0737, 0.119, 0], ["Cl", "4g", 0.1355, 0.783, 0], ["Cl", "4g", 0.1754, 0.4054, 0], ["Cl", "4h", 0.0359, 0.2817, 0.5], ["Cl", "4h", 0.1208, 0.9568, 0.5]], "relaxed_in": "r²SCAN", "starting_structure": "a calculated one from the Materials Project"}, "ground_state": {"method": "r²SCAN", "program": "dft", "energy_above_hull_meV_per_atom": 0, "band_gap_eV": 0.48, "band_gap_with_spin_orbit_eV": 0.36, "magnetic_order": "antiferromagnetic"}, "notes_on_the_results": {"notes": ["Those differ slightly, which adds to the error of any difference between the runs, and can by itself fail a check.", "Under pressure the cell's shape doesn't follow smoothly, so no slope is given.", "Its elastic constants didn't settle whether the structure is mechanically stable, and these results are for it with its symmetry kept.", "The remaining notes are on the crystal's structure and ground state.", "The ground state's moments on protactinium are the spins alone, without the orbital moments that spin–orbit coupling brings. The real moments on protactinium, and their order, may be quite different, or they may vanish.", "The ground state's band edges weren't searched for again with spin–orbit coupling, so its gap with that may be too wide."]}, "run_times": {"this_property": ["r²SCAN relaxation in a fixed cell, with its SCF unconverged, 7 runs (48 atoms, 40 k-points, spin-polarised): from 16 min to 96 min (2 steps) on 16 vCPUs (Intel Xeon), summing to 4.5 h.", "r²SCAN relaxation in a fixed cell, 7 runs (48 atoms, 40 k-points, spin-polarised): from 2.9 h (13 steps) to 4.4 h (14 steps) on 32 vCPUs (Intel Xeon), summing to 24 h.", "r²SCAN relaxation in a fixed cell (48 atoms, 40 k-points, spin-polarised, 9 steps): 56 min on 16 vCPUs (Intel Xeon).", "r²SCAN single point with band energies, 3 runs (48 atoms, 40 k-points, bands at 23 k-points, spin-polarised): 2.9 to 7.0 min each on 16 vCPUs (Intel Xeon), summing to 15 min.", "r²SCAN single point with band energies, 2 runs (48 atoms, 40 k-points, bands at 23 k-points, spin-polarised): 37 to 56 min each on 32 vCPUs (Intel Xeon).", "Together these used 915 vCPU-hours."]}}